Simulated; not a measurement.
{"material": "TiRh₃ on Ge(110)", "family": "metallic compounds on silicon and germanium", "design": {"semiconductor": "Ge", "face": "(110)", "contact": "TiRh3"}, "name": "TiRh₃ on Ge(110)", "semiconductor": "Ge", "semiconductor_face": "(110)", "contact": "TiRh3", "contact_structure": "relaxed from COD 1537861", "contact_space_group": "Pm-3m", "spin": "none, so any magnetic order is left out", "terminating_element": null, "segregated_element": null, "method": "Periodic cells of alternating semiconductor and contact, each with two interfaces and its own orientation of the contact, which takes the strain. The learned potential PET-MAD chose each cell's endings and arrangement. Our DFT code then relaxed all but the semiconductor's middle in r²SCAN (PAW, 480 eV). A barrier joins r²SCAN's Fermi level to the bulk's HSE06 band edges through the electrostatic potential in that middle, with spin–orbit coupling in the valence edge. It and the interface energy are means of the cell's two interfaces. The interface energy is against the bulk semiconductor and the strained contact, whose strain energy is the learned potential's, at the chemical potentials given, which are in the middle of any range that is left free, and against the pure element for any added atoms. That with no reservoir has each cell at the potentials that favour it least, of those that the two crystals allow. A relaxation has settled once its forces are under 0.12 eV/Å and the next step promises under 0.03 eV, or once they are under 0.35 eV/Å and two steps have gained under 0.03 eV.", "check_against_measurements": {"summary": "This method failed its comparison with measurements on such contacts. Against published barriers of 12 compound contacts on Si and Ge, half of them sputtered nitrides and most with one reading, it was 0.30 eV off (root mean square). The difference between two contacts was 0.36 eV off, which is worse than the 0.26 eV of predicting none, and had the right sign in only 7 of 18 pairs that differ by 0.2 eV or more. Three of the nitrides, including the worst miss, had an amorphous layer at the interface, which the calculation lacks, but it fails without them too. SiGe and interface energies are unchecked. So these values are this method's, and aren't known to be a real contact's.", "properties": {}}, "known_limit": "In the comparison with measurements, six of the seven contacts on Ge whose electron barriers were calculated under 0.35 eV measure 0.49 to 0.60 eV. So a low calculated electron barrier on Ge, or a high one for holes, is probably not a real contact's.", "notes": ["every interface is clean and at 0 K; the search lets the outer 3 to 4 Å of each crystal mix, which for a reactive metal can take up most or all of the contact, as that may be only 11 Å thick", "the search is short and can miss the lowest arrangement, and the barriers have no image lowering or band bending", "the k-mesh is shifted to leave out the zone's centre, so states at a band's very edge aren't sampled; a negative barrier means that the Fermi level lies in the band, and its size is rough", "VASP supplied the band edges' small steps from the k-mesh to the true extrema, and the spin–orbit shift"], "caution": "Some of these results are doubtful; see the notes after them.", "electron_barrier_eV": 0.58, "hole_barrier_eV": 0.07, "hse06_band_gap_eV": 0.65, "interface_energy_J_per_m2": 0.1, "interface_energy_with_no_reservoir_J_per_m2": 0.19, "values_are": "means over the cells", "cells_without_a_result": 0, "barrier_standard_error_eV": 0.07, "barrier_standard_error_is": "from the 0.14 eV by which such a contact's cells usually scatter", "chemical_potentials_against_the_elements_eV": {"Ge": 0.0, "Ti": -1.35, "Rh": -0.45}, "cells": [{"contact_face": "(100)", "contact_strains_percent": [5.0, -1.0], "area_angstrom2": 91.1, "formula": "Ge105Rh72Ti24", "electron_barrier_eV": 0.61, "hole_barrier_eV": 0.04, "interface_energy_J_per_m2": 0.22, "rough_electron_barriers_at_the_semiconductors_upper_and_lower_faces_from_the_field_in_its_middle_eV": [0.47, 0.76], "k_mesh": [4, 2, 1], "largest_force_eV_per_angstrom": 0.092, "relaxation_settled": true, "thickest_mixed_layer_angstrom": 0.4, "contact_atoms": 96, "contact_atoms_over_3.6_angstrom_from_the_semiconductors": 61, "structure_from_the_learned_potential": {"lattice_angstrom": [[8.027, 0.0, 0.0], [0.0, 11.351, 0.0], [-3.156, -2.778, 41.021]], "species": ["Ti", "Ti", "Rh", "Rh", "Ti", "Rh", "Rh", "Ti", "Rh", "Ti", "Rh", "Ti", "Ge", "Ge", "Rh", "Rh", "Rh", "Rh", "Rh", "Rh", "Rh", "Rh", "Rh", "Rh", "Ge", "Ge", "Ge", "Ge", "Ge", "Ge", "Ge", "Ge", "Ge", "Ge", "Ge", "Ge", "Ge", "Ge", "Ge", "Ge", "Ge", "Ge", "Ge", "Ge", "Ge", "Ge", "Ge", "Ge", "Ge", "Ge", "Ge", "Ge", "Ge", "Ge", "Ge", "Ge", "Ge", "Ge", "Ge", "Ge", "Ge", "Ge", "Ge", "Ge", "Ge", "Ge", "Ge", "Ge", "Ge", "Ge", "Ge", "Ge", "Ge", "Ge", "Ge", "Ge", "Ge", "Ge", "Ge", "Ge", "Ge", "Ge", "Ge", "Ge", "Ge", "Ge", "Ge", "Ge", "Ge", "Ge", "Ge", "Ge", "Ge", "Ge", "Ge", "Ge", "Ge", "Ge", "Ge", "Ge", "Ge", "Ge", "Ge", "Ge", "Ge", "Ge", "Ge", "Ge", "Ge", "Ge", "Ge", "Ge", "Ge", "Ge", "Ge", "Ge", "Ge", "Ge", "Ge", "Rh", "Rh", "Ge", "Ge", "Ge", "Ge", "Ge", "Ge", "Ge", "Ge", "Rh", "Rh", "Rh", "Rh", "Rh", "Rh", "Ti", "Ti", "Ti", "Ti", "Ti", "Ti", "Rh", "Rh", "Rh", "Rh", "Rh", "Rh", "Rh", "Rh", "Rh", "Rh", "Rh", "Rh", "Ti", "Ti", "Ti", "Ti", "Ti", "Ti", "Rh", "Rh", "Rh", "Rh", "Rh", "Rh", "Rh", "Rh", "Rh", "Rh", "Rh", "Rh", "Rh", "Rh", "Rh", "Rh", "Rh", "Rh", "Ti", "Ti", "Ti", "Ti", "Ti", "Ti", "Rh", "Rh", "Rh", "Rh", "Rh", "Rh", "Rh", "Rh", "Rh", "Rh", "Rh", "Rh", "Rh", "Rh", "Rh", "Rh", "Rh", "Rh"], "cartesian_positions_angstrom": [[2.154, 5.369, -15.961], [6.167, 5.368, -15.915], [4.196, 7.247, -15.696], [0.109, 7.224, -15.684], [6.176, 9.135, -15.638], [4.182, 3.576, -15.651], [0.109, 3.54, -15.639], [2.147, 9.108, -15.611], [4.185, 11.021, -15.545], [2.161, 1.639, -15.573], [0.117, 11.073, -15.524], [6.158, 1.651, -15.534], [4.124, 5.481, -13.928], [0.184, 5.358, -13.913], [2.124, 6.915, -13.851], [2.196, 3.79, -13.757], [2.154, 10.989, -13.715], [4.168, 1.736, -13.679], [6.199, 6.881, -13.678], [0.158, 8.993, -13.648], [4.152, 8.984, -13.641], [6.173, 11.064, -13.587], [0.222, 1.787, -13.557], [6.111, 3.982, -13.525], [2.155, 8.701, -12.266], [6.223, 1.904, -12.255], [4.07, 11.061, -12.257], [6.167, 8.851, -12.285], [0.233, 11.049, -12.224], [3.963, 3.554, -11.954], [1.22, 3.092, -11.64], [6.287, 5.616, -11.566], [0.475, 5.22, -10.389], [2.251, 7.115, -10.242], [4.002, 0.123, -9.867], [6.071, 1.424, -9.849], [4.636, 6.305, -9.747], [0.054, 0.034, -9.807], [1.994, 1.548, -9.819], [5.81, 8.251, -8.207], [1.932, 8.414, -8.106], [4.142, 4.421, -8.096], [0.095, 4.358, -8.076], [7.893, 9.741, -8.031], [3.934, 9.86, -8.013], [6.104, 2.955, -7.974], [2.106, 2.989, -7.908], [6.02, 7.095, -6.02], [6.02, 1.419, -6.02], [2.007, 7.095, -6.02], [2.007, 1.419, -6.02], [0.0, 0.0, -6.02], [0.0, 5.676, -6.02], [4.013, 0.0, -6.02], [4.013, 5.676, -6.02], [0.0, 9.932, -4.013], [0.0, 4.257, -4.013], [4.013, 9.932, -4.013], [4.013, 4.257, -4.013], [2.007, 2.838, -4.013], [2.007, 8.514, -4.013], [6.02, 2.838, -4.013], [6.02, 8.514, -4.013], [2.007, 1.419, -2.007], [2.007, 7.095, -2.007], [6.02, 1.419, -2.007], [6.02, 7.095, -2.007], [4.013, 5.676, -2.007], [4.013, 0.0, -2.007], [0.0, 5.676, -2.007], [0.0, 0.0, -2.007], [4.013, 4.257, 0.0], [4.013, 9.932, 0.0], [0.0, 4.257, 0.0], [0.0, 9.932, 0.0], [6.02, 8.514, 0.0], [6.02, 2.838, 0.0], [2.007, 8.514, 0.0], [2.007, 2.838, 0.0], [6.02, 7.095, 2.007], [6.02, 1.419, 2.007], [2.007, 7.095, 2.007], [2.007, 1.419, 2.007], [0.0, 0.0, 2.007], [0.0, 5.676, 2.007], [4.013, 0.0, 2.007], [4.013, 5.676, 2.007], [0.0, 9.932, 4.013], [0.0, 4.257, 4.013], [4.013, 9.932, 4.013], [4.013, 4.257, 4.013], [2.007, 2.838, 4.013], [2.007, 8.514, 4.013], [6.02, 2.838, 4.013], [6.02, 8.514, 4.013], [2.007, 1.419, 6.02], [2.007, 7.095, 6.02], [6.02, 1.419, 6.02], [6.02, 7.095, 6.02], [4.013, 5.676, 6.02], [4.013, 0.0, 6.02], [0.0, 5.676, 6.02], [0.0, 0.0, 6.02], [7.937, 9.907, 8.022], [3.924, 9.907, 8.022], [4.091, 4.258, 8.027], [0.078, 4.258, 8.027], [1.924, 8.51, 8.026], [2.091, 2.861, 8.023], [6.105, 2.86, 8.023], [5.938, 8.51, 8.026], [7.999, 5.655, 10.031], [2.037, 7.116, 10.03], [3.985, 5.655, 10.031], [6.05, 7.116, 10.03], [0.071, 11.281, 10.03], [4.084, 11.281, 10.03], [1.933, 1.483, 10.031], [5.946, 1.482, 10.031], [3.011, 0.705, 12.179], [7.024, 0.705, 12.179], [0.996, 2.397, 12.223], [5.023, 10.376, 12.225], [5.009, 2.397, 12.223], [1.01, 10.376, 12.225], [2.766, 7.885, 12.285], [6.779, 7.885, 12.285], [3.256, 4.876, 12.284], [7.269, 4.876, 12.284], [0.857, 8.38, 13.816], [4.87, 8.38, 13.816], [1.151, 4.394, 13.822], [5.164, 4.393, 13.823], [5.016, 0.716, 14.109], [1.003, 0.716, 14.109], [3.022, 2.534, 14.228], [7.012, 10.237, 14.226], [7.035, 2.534, 14.228], [2.999, 10.237, 14.226], [7.025, 6.38, 14.351], [3.012, 6.38, 14.351], [1.002, 6.381, 15.874], [5.016, 6.382, 15.874], [7.056, 4.464, 15.928], [2.978, 8.305, 15.916], [3.042, 4.464, 15.928], [6.991, 8.305, 15.916], [0.979, 10.148, 15.95], [4.993, 10.148, 15.95], [5.038, 2.623, 15.962], [1.025, 2.623, 15.962], [7.024, 0.713, 15.987], [3.01, 0.712, 15.988], [3.004, 10.155, 17.877], [3.011, 6.388, 17.853], [3.016, 2.614, 17.892], [7.018, 10.156, 17.876], [7.024, 6.387, 17.853], [7.03, 2.613, 17.892], [5.017, 0.71, 17.846], [4.998, 8.255, 17.808], [5.034, 4.519, 17.823], [1.004, 0.71, 17.845], [0.985, 8.255, 17.807], [1.02, 4.519, 17.824], [5.015, 10.146, 19.704], [5.018, 6.403, 19.718], [5.022, 2.608, 19.729], [1.001, 10.147, 19.702], [1.005, 6.406, 19.718], [1.007, 2.606, 19.729], [3.012, 0.693, 19.725], [3.006, 8.273, 19.719], [3.018, 4.519, 19.72], [7.025, 0.692, 19.724], [7.019, 8.274, 19.717], [7.031, 4.518, 19.72], [3.011, 10.132, 21.612], [3.009, 6.431, 21.616], [3.012, 2.596, 21.56], [7.019, 10.127, 21.622], [7.025, 6.432, 21.614], [7.024, 2.597, 21.566], [5.021, 0.657, 21.595], [5.017, 8.282, 21.641], [5.021, 4.541, 21.596], [1.0, 0.654, 21.597], [0.998, 8.292, 21.64], [1.004, 4.54, 21.59], [5.017, 10.149, 23.556], [5.011, 6.413, 23.541], [5.008, 2.592, 23.399], [1.007, 10.15, 23.568], [1.012, 6.41, 23.517], [1.014, 2.6, 23.391], [3.011, 0.657, 23.458], [3.013, 8.296, 23.565], [3.013, 4.534, 23.443], [7.025, 0.658, 23.469], [7.024, 8.28, 23.576], [7.026, 4.538, 23.443]]}, "structure_relaxed_in_r2scan": {"lattice_angstrom": [[8.027, 0.0, 0.0], [0.0, 11.351, 0.0], [-3.156, -2.783, 41.008]], "species": ["Ti", "Ti", "Rh", "Rh", "Ti", "Rh", "Rh", "Ti", "Rh", "Ti", "Rh", "Ti", "Ge", "Ge", "Rh", "Rh", "Rh", "Rh", "Rh", "Rh", "Rh", "Rh", "Rh", "Rh", "Ge", "Ge", "Ge", "Ge", "Ge", "Ge", "Ge", "Ge", "Ge", "Ge", "Ge", "Ge", "Ge", "Ge", "Ge", "Ge", "Ge", "Ge", "Ge", "Ge", "Ge", "Ge", "Ge", "Ge", "Ge", "Ge", "Ge", "Ge", "Ge", "Ge", "Ge", "Ge", "Ge", "Ge", "Ge", "Ge", "Ge", "Ge", "Ge", "Ge", "Ge", "Ge", "Ge", "Ge", "Ge", "Ge", "Ge", "Ge", "Ge", "Ge", "Ge", "Ge", "Ge", "Ge", "Ge", "Ge", "Ge", "Ge", "Ge", "Ge", "Ge", "Ge", "Ge", "Ge", "Ge", "Ge", "Ge", "Ge", "Ge", "Ge", "Ge", "Ge", "Ge", "Ge", "Ge", "Ge", "Ge", "Ge", "Ge", "Ge", "Ge", "Ge", "Ge", "Ge", "Ge", "Ge", "Ge", "Ge", "Ge", "Ge", "Ge", "Ge", "Ge", "Ge", "Ge", "Rh", "Rh", "Ge", "Ge", "Ge", "Ge", "Ge", "Ge", "Ge", "Ge", "Rh", "Rh", "Rh", "Rh", "Rh", "Rh", "Ti", "Ti", "Ti", "Ti", "Ti", "Ti", "Rh", "Rh", "Rh", "Rh", "Rh", "Rh", "Rh", "Rh", "Rh", "Rh", "Rh", "Rh", "Ti", "Ti", "Ti", "Ti", "Ti", "Ti", "Rh", "Rh", "Rh", "Rh", "Rh", "Rh", "Rh", "Rh", "Rh", "Rh", "Rh", "Rh", "Rh", "Rh", "Rh", "Rh", "Rh", "Rh", "Ti", "Ti", "Ti", "Ti", "Ti", "Ti", "Rh", "Rh", "Rh", "Rh", "Rh", "Rh", "Rh", "Rh", "Rh", "Rh", "Rh", "Rh", "Rh", "Rh", "Rh", "Rh", "Rh", "Rh"], "cartesian_positions_angstrom": [[2.152, 5.359, -15.974], [6.171, 5.376, -15.925], [4.183, 7.243, -15.687], [0.12, 7.221, -15.676], [6.172, 9.131, -15.686], [4.196, 3.578, -15.653], [0.102, 3.546, -15.635], [2.154, 9.126, -15.669], [4.192, 11.026, -15.551], [2.149, 1.672, -15.585], [0.114, 11.075, -15.536], [6.168, 1.664, -15.579], [4.104, 5.474, -13.905], [0.194, 5.358, -13.904], [2.128, 6.934, -13.844], [2.193, 3.745, -13.758], [2.154, 11.039, -13.756], [4.175, 1.735, -13.684], [6.19, 6.842, -13.653], [0.199, 9.017, -13.672], [4.112, 9.004, -13.654], [6.176, 11.078, -13.609], [0.208, 1.764, -13.545], [6.106, 3.956, -13.55], [2.155, 8.702, -12.237], [6.208, 1.901, -12.245], [4.047, 11.072, -12.264], [6.174, 8.882, -12.416], [0.254, 11.044, -12.221], [3.951, 3.564, -11.972], [1.177, 3.094, -11.639], [6.281, 5.558, -11.553], [0.45, 5.204, -10.352], [2.244, 7.084, -10.212], [4.001, 0.118, -9.868], [6.073, 1.419, -9.845], [4.638, 6.286, -9.743], [0.077, 0.045, -9.809], [2.015, 1.575, -9.833], [5.81, 8.256, -8.201], [1.938, 8.427, -8.092], [4.146, 4.418, -8.087], [0.09, 4.344, -8.051], [7.898, 9.74, -8.039], [3.938, 9.862, -8.009], [6.103, 2.949, -7.972], [2.108, 2.989, -7.905], [6.02, 7.095, -6.02], [6.02, 1.419, -6.02], [2.007, 7.095, -6.02], [2.007, 1.419, -6.02], [0.0, 0.0, -6.02], [0.0, 5.676, -6.02], [4.013, 0.0, -6.02], [4.013, 5.676, -6.02], [0.0, 9.932, -4.013], [0.0, 4.257, -4.013], [4.013, 9.932, -4.013], [4.013, 4.257, -4.013], [2.007, 2.838, -4.013], [2.007, 8.514, -4.013], [6.02, 2.838, -4.013], [6.02, 8.514, -4.013], [2.007, 1.419, -2.007], [2.007, 7.095, -2.007], [6.02, 1.419, -2.007], [6.02, 7.095, -2.007], [4.013, 5.676, -2.007], [4.013, 0.0, -2.007], [0.0, 5.676, -2.007], [0.0, 0.0, -2.007], [4.013, 4.257, 0.0], [4.013, 9.932, 0.0], [0.0, 4.257, 0.0], [0.0, 9.932, 0.0], [6.02, 8.514, 0.0], [6.02, 2.838, 0.0], [2.007, 8.514, 0.0], [2.007, 2.838, 0.0], [6.02, 7.095, 2.007], [6.02, 1.419, 2.007], [2.007, 7.095, 2.007], [2.007, 1.419, 2.007], [0.0, 0.0, 2.007], [0.0, 5.676, 2.007], [4.013, 0.0, 2.007], [4.013, 5.676, 2.007], [0.0, 9.932, 4.013], [0.0, 4.257, 4.013], [4.013, 9.932, 4.013], [4.013, 4.257, 4.013], [2.007, 2.838, 4.013], [2.007, 8.514, 4.013], [6.02, 2.838, 4.013], [6.02, 8.514, 4.013], [2.007, 1.419, 6.02], [2.007, 7.095, 6.02], [6.02, 1.419, 6.02], [6.02, 7.095, 6.02], [4.013, 5.676, 6.02], [4.013, 0.0, 6.02], [0.0, 5.676, 6.02], [0.0, 0.0, 6.02], [7.928, 9.9, 8.012], [3.915, 9.9, 8.012], [4.101, 4.266, 8.029], [0.088, 4.267, 8.029], [1.916, 8.504, 8.029], [2.103, 2.87, 8.012], [6.116, 2.87, 8.011], [5.93, 8.503, 8.029], [7.991, 5.644, 10.048], [2.041, 7.126, 10.049], [3.978, 5.645, 10.047], [6.055, 7.127, 10.049], [0.062, 11.314, 9.992], [4.074, 11.315, 9.991], [1.944, 1.455, 9.991], [5.956, 1.456, 9.992], [3.01, 0.71, 12.159], [7.023, 0.711, 12.157], [1.001, 2.377, 12.248], [5.019, 10.395, 12.248], [5.015, 2.376, 12.248], [1.006, 10.395, 12.249], [2.783, 7.91, 12.3], [6.794, 7.914, 12.3], [3.238, 4.862, 12.299], [7.252, 4.857, 12.299], [0.871, 8.36, 13.827], [4.885, 8.363, 13.828], [1.136, 4.41, 13.827], [5.149, 4.409, 13.826], [5.017, 0.711, 14.123], [1.004, 0.712, 14.122], [3.029, 2.532, 14.228], [7.004, 10.243, 14.227], [7.041, 2.53, 14.23], [2.989, 10.241, 14.228], [7.022, 6.383, 14.368], [3.011, 6.382, 14.371], [1.0, 6.383, 15.844], [5.016, 6.383, 15.843], [7.054, 4.462, 15.925], [2.976, 8.306, 15.921], [3.042, 4.462, 15.925], [6.99, 8.307, 15.919], [0.977, 10.134, 15.933], [4.989, 10.134, 15.934], [5.04, 2.64, 15.939], [1.027, 2.642, 15.938], [7.023, 0.71, 15.959], [3.009, 0.712, 15.958], [3.005, 10.16, 17.889], [3.009, 6.389, 17.883], [3.017, 2.608, 17.901], [7.015, 10.159, 17.889], [7.024, 6.386, 17.884], [7.029, 2.612, 17.902], [5.015, 0.712, 17.839], [4.995, 8.256, 17.815], [5.038, 4.521, 17.827], [1.005, 0.714, 17.837], [0.983, 8.256, 17.815], [1.025, 4.518, 17.828], [5.012, 10.152, 19.7], [5.015, 6.4, 19.722], [5.022, 2.608, 19.717], [0.997, 10.155, 19.695], [1.004, 6.402, 19.721], [1.007, 2.604, 19.717], [3.008, 0.694, 19.709], [3.003, 8.273, 19.713], [3.019, 4.517, 19.707], [7.024, 0.695, 19.708], [7.016, 8.272, 19.716], [7.03, 4.517, 19.715], [3.008, 10.139, 21.604], [3.012, 6.426, 21.6], [3.014, 2.593, 21.547], [7.021, 10.133, 21.609], [7.023, 6.431, 21.604], [7.025, 2.59, 21.557], [5.021, 0.664, 21.583], [5.017, 8.282, 21.635], [5.021, 4.531, 21.594], [1.001, 0.66, 21.589], [0.997, 8.294, 21.63], [1.007, 4.532, 21.588], [5.015, 10.152, 23.532], [5.009, 6.407, 23.522], [5.007, 2.594, 23.396], [1.006, 10.151, 23.552], [1.014, 6.411, 23.496], [1.017, 2.602, 23.39], [3.012, 0.664, 23.449], [3.011, 8.292, 23.544], [3.01, 4.525, 23.443], [7.02, 0.665, 23.466], [7.024, 8.287, 23.566], [7.026, 4.527, 23.448]]}}, {"contact_face": "(100)", "contact_strains_percent": [5.0, -1.0], "area_angstrom2": 91.1, "formula": "Ge104Rh74Ti25", "electron_barrier_eV": 0.43, "hole_barrier_eV": 0.22, "interface_energy_J_per_m2": 0.29, "rough_electron_barriers_at_the_semiconductors_upper_and_lower_faces_from_the_field_in_its_middle_eV": [0.52, 0.33], "k_mesh": [6, 2, 1], "largest_force_eV_per_angstrom": 0.109, "relaxation_settled": true, "thickest_mixed_layer_angstrom": 0.4, "contact_atoms": 99, "contact_atoms_over_3.6_angstrom_from_the_semiconductors": 61, "structure_from_the_learned_potential": {"lattice_angstrom": [[0.0, 5.676, 0.0], [-16.053, 0.0, 0.0], [-2.037, 1.372, 41.188]], "species": ["Ti", "Ti", "Ti", "Ti", "Rh", "Rh", "Rh", "Ti", "Rh", "Rh", "Ti", "Rh", "Rh", "Rh", "Rh", "Rh", "Rh", "Rh", "Rh", "Rh", "Rh", "Rh", "Rh", "Rh", "Ge", "Ge", "Ge", "Ge", "Ge", "Ge", "Ge", "Ge", "Ti", "Ge", "Ge", "Ge", "Ge", "Ge", "Ge", "Ge", "Ge", "Ge", "Ge", "Ge", "Ge", "Ge", "Ge", "Ge", "Ge", "Ge", "Ge", "Ge", "Ge", "Ge", "Ge", "Ge", "Ge", "Ge", "Ge", "Ge", "Ge", "Ge", "Ge", "Ge", "Ge", "Ge", "Ge", "Ge", "Ge", "Ge", "Ge", "Ge", "Ge", "Ge", "Ge", "Ge", "Ge", "Ge", "Ge", "Ge", "Ge", "Ge", "Ge", "Ge", "Ge", "Ge", "Ge", "Ge", "Ge", "Ge", "Ge", "Ge", "Ge", "Ge", "Ge", "Ge", "Ge", "Ge", "Ge", "Ge", "Ge", "Ge", "Ge", "Ge", "Ge", "Ge", "Ge", "Ge", "Ge", "Ge", "Ge", "Ge", "Ge", "Ge", "Ge", "Ge", "Ge", "Ge", "Ge", "Ge", "Ge", "Rh", "Rh", "Ge", "Ge", "Ge", "Ge", "Ge", "Ge", "Ge", "Ge", "Rh", "Rh", "Rh", "Rh", "Rh", "Rh", "Ti", "Ti", "Ti", "Ti", "Ti", "Ti", "Rh", "Rh", "Rh", "Rh", "Rh", "Rh", "Rh", "Rh", "Rh", "Rh", "Rh", "Rh", "Ti", "Ti", "Ti", "Ti", "Ti", "Ti", "Rh", "Rh", "Rh", "Rh", "Rh", "Rh", "Rh", "Rh", "Rh", "Rh", "Rh", "Rh", "Rh", "Rh", "Rh", "Rh", "Rh", "Rh", "Ti", "Ti", "Ti", "Ti", "Ti", "Ti", "Rh", "Rh", "Rh", "Rh", "Rh", "Rh", "Rh", "Rh", "Rh", "Rh", "Rh", "Rh", "Rh", "Rh", "Rh", "Rh", "Rh", "Rh"], "cartesian_positions_angstrom": [[-1.606, 2.179, -15.968], [-4.31, 5.007, -15.948], [-6.972, 2.188, -15.895], [-12.369, 2.19, -15.868], [-12.318, 5.007, -15.833], [-4.306, 2.178, -15.831], [-1.596, 5.003, -15.814], [-14.977, 5.009, -15.818], [-9.64, 2.19, -15.777], [-15.03, 2.186, -15.788], [-9.653, 5.012, -15.787], [-6.985, 5.009, -15.752], [-2.953, 0.76, -14.054], [-2.952, 3.583, -14.029], [-13.668, 0.738, -13.948], [-11.0, 0.758, -13.922], [-5.578, 0.758, -13.918], [-11.01, 3.638, -13.909], [-13.674, 3.618, -13.906], [-0.335, 0.768, -13.894], [-5.57, 3.583, -13.894], [-0.345, 3.552, -13.86], [-8.31, 0.805, -13.768], [-8.315, 3.574, -13.758], [-4.075, 4.998, -12.462], [-1.821, 2.174, -12.439], [-12.376, 5.012, -12.392], [-14.81, 2.172, -12.375], [-15.269, 4.989, -12.361], [-9.857, 2.243, -12.336], [-6.94, 4.993, -12.355], [-6.697, 2.182, -12.331], [-9.685, 5.096, -12.26], [-4.038, 0.063, -10.102], [-1.951, 1.38, -10.102], [-12.117, 0.1, -10.06], [-9.995, 1.387, -10.033], [-14.149, 1.557, -10.019], [-7.968, 5.527, -10.011], [-6.102, 1.476, -9.999], [-15.973, 5.608, -10.006], [-3.998, 4.286, -8.083], [-2.007, 2.81, -8.076], [-12.054, 4.295, -8.071], [-10.042, 2.839, -8.036], [-5.998, 2.862, -7.999], [-0.015, 4.233, -8.0], [-14.052, 2.888, -7.988], [-8.017, 4.204, -7.978], [-14.047, 1.419, -6.02], [-10.033, 1.419, -6.02], [-6.02, 1.419, -6.02], [-2.007, 1.419, -6.02], [-12.04, 0.0, -6.02], [-8.027, 0.0, -6.02], [-4.013, 0.0, -6.02], [0.0, 0.0, -6.02], [-12.04, 4.257, -4.013], [-8.027, 4.257, -4.013], [-4.013, 4.257, -4.013], [0.0, 4.257, -4.013], [-10.033, 2.838, -4.013], [-6.02, 2.838, -4.013], [-2.007, 2.838, -4.013], [-14.047, 2.838, -4.013], [-10.033, 1.419, -2.007], [-6.02, 1.419, -2.007], [-2.007, 1.419, -2.007], [-14.047, 1.419, -2.007], [-8.027, 0.0, -2.007], [-4.013, 0.0, -2.007], [0.0, 0.0, -2.007], [-12.04, 0.0, -2.007], [-8.027, 4.257, 0.0], [-4.013, 4.257, 0.0], [0.0, 4.257, 0.0], [-12.04, 4.257, 0.0], [-6.02, 2.838, 0.0], [-2.007, 2.838, 0.0], [-14.047, 2.838, 0.0], [-10.033, 2.838, 0.0], [-6.02, 1.419, 2.007], [-2.007, 1.419, 2.007], [-14.047, 1.419, 2.007], [-10.033, 1.419, 2.007], [-4.013, 0.0, 2.007], [0.0, 0.0, 2.007], [-12.04, 0.0, 2.007], [-8.027, 0.0, 2.007], [-4.013, 4.257, 4.013], [0.0, 4.257, 4.013], [-12.04, 4.257, 4.013], [-8.027, 4.257, 4.013], [-2.007, 2.838, 4.013], [-14.047, 2.838, 4.013], [-10.033, 2.838, 4.013], [-6.02, 2.838, 4.013], [-2.007, 1.419, 6.02], [-14.047, 1.419, 6.02], [-10.033, 1.419, 6.02], [-6.02, 1.419, 6.02], [0.0, 0.0, 6.02], [-12.04, 0.0, 6.02], [-8.027, 0.0, 6.02], [-4.013, 0.0, 6.02], [-4.005, 4.201, 7.982], [-14.058, 2.892, 7.98], [-12.048, 4.252, 8.021], [-0.01, 4.268, 8.027], [-6.014, 2.841, 8.019], [-2.001, 2.821, 8.029], [-8.019, 4.267, 8.075], [-10.037, 2.829, 8.074], [-12.175, 0.021, 9.999], [-5.883, 1.408, 10.001], [-16.03, 0.054, 10.012], [-2.036, 1.359, 10.019], [-3.974, 5.48, 10.042], [-14.092, 1.617, 10.044], [-10.072, 1.368, 10.077], [-7.977, 0.048, 10.077], [-2.551, 4.816, 12.11], [-15.445, 2.306, 12.121], [-2.269, 2.349, 12.237], [-15.771, 4.761, 12.24], [-5.325, 2.166, 12.3], [-12.693, 4.936, 12.304], [-7.994, 4.87, 12.37], [-10.026, 2.226, 12.37], [-4.979, 5.09, 12.409], [-13.034, 2.005, 12.415], [-14.347, 0.439, 13.908], [-3.674, 0.978, 13.909], [-6.337, 3.644, 13.941], [-11.682, 3.459, 13.943], [-9.012, 0.709, 14.037], [-0.985, 3.544, 14.033], [-0.986, 0.711, 14.151], [-3.598, 3.667, 14.276], [-14.424, 3.435, 14.275], [-6.429, 0.766, 14.318], [-11.59, 0.657, 14.318], [-9.01, 3.547, 14.334], [-13.026, 2.042, 15.914], [-4.998, 5.053, 15.916], [-5.002, 2.205, 15.93], [-15.71, 2.049, 15.928], [-13.021, 4.893, 15.931], [-2.312, 5.045, 15.931], [-15.702, 4.948, 15.946], [-2.322, 2.146, 15.949], [-7.676, 2.167, 15.984], [-10.348, 4.928, 15.985], [-7.667, 4.979, 15.989], [-10.357, 2.119, 15.99], [-14.365, 3.523, 17.863], [-11.704, 0.682, 17.89], [-3.657, 3.577, 17.863], [-0.981, 0.713, 17.888], [-9.015, 3.551, 17.925], [-6.324, 0.741, 17.891], [-14.353, 0.674, 17.832], [-11.712, 3.516, 17.845], [-3.667, 0.744, 17.832], [-0.98, 3.548, 17.819], [-9.013, 0.71, 17.858], [-6.316, 3.58, 17.844], [-13.03, 4.946, 19.738], [-10.357, 2.121, 19.732], [-2.32, 4.974, 19.706], [-15.696, 2.122, 19.71], [-7.674, 4.978, 19.737], [-4.995, 2.153, 19.73], [-15.696, 4.957, 19.722], [-13.029, 2.11, 19.732], [-4.996, 4.985, 19.729], [-2.321, 2.142, 19.715], [-10.357, 4.956, 19.727], [-7.674, 2.141, 19.726], [-14.359, 3.539, 21.622], [-11.696, 0.708, 21.616], [-3.65, 3.555, 21.598], [-0.979, 0.714, 21.582], [-9.029, 3.546, 21.61], [-6.34, 0.721, 21.591], [-14.365, 0.707, 21.619], [-11.686, 3.537, 21.621], [-3.651, 0.719, 21.596], [-0.978, 3.546, 21.595], [-9.025, 0.713, 21.61], [-6.343, 3.553, 21.611], [-13.02, 4.962, 23.493], [-10.351, 2.125, 23.516], [-2.315, 4.976, 23.461], [-15.707, 2.136, 23.49], [-7.687, 4.972, 23.486], [-4.998, 2.124, 23.471], [-15.707, 4.96, 23.486], [-13.021, 2.132, 23.501], [-4.998, 4.976, 23.465], [-2.314, 2.124, 23.47], [-10.352, 4.974, 23.506], [-7.686, 2.128, 23.488]]}, "structure_relaxed_in_r2scan": {"lattice_angstrom": [[0.0, 5.676, 0.0], [-16.053, 0.0, 0.0], [-2.028, 1.373, 41.118]], "species": ["Ti", "Ti", "Ti", "Ti", "Rh", "Rh", "Rh", "Ti", "Rh", "Rh", "Ti", "Rh", "Rh", "Rh", "Rh", "Rh", "Rh", "Rh", "Rh", "Rh", "Rh", "Rh", "Rh", "Rh", "Ge", "Ge", "Ge", "Ge", "Ge", "Ge", "Ge", "Ge", "Ti", "Ge", "Ge", "Ge", "Ge", "Ge", "Ge", "Ge", "Ge", "Ge", "Ge", "Ge", "Ge", "Ge", "Ge", "Ge", "Ge", "Ge", "Ge", "Ge", "Ge", "Ge", "Ge", "Ge", "Ge", "Ge", "Ge", "Ge", "Ge", "Ge", "Ge", "Ge", "Ge", "Ge", "Ge", "Ge", "Ge", "Ge", "Ge", "Ge", "Ge", "Ge", "Ge", "Ge", "Ge", "Ge", "Ge", "Ge", "Ge", "Ge", "Ge", "Ge", "Ge", "Ge", "Ge", "Ge", "Ge", "Ge", "Ge", "Ge", "Ge", "Ge", "Ge", "Ge", "Ge", "Ge", "Ge", "Ge", "Ge", "Ge", "Ge", "Ge", "Ge", "Ge", "Ge", "Ge", "Ge", "Ge", "Ge", "Ge", "Ge", "Ge", "Ge", "Ge", "Ge", "Ge", "Ge", "Ge", "Ge", "Rh", "Rh", "Ge", "Ge", "Ge", "Ge", "Ge", "Ge", "Ge", "Ge", "Rh", "Rh", "Rh", "Rh", "Rh", "Rh", "Ti", "Ti", "Ti", "Ti", "Ti", "Ti", "Rh", "Rh", "Rh", "Rh", "Rh", "Rh", "Rh", "Rh", "Rh", "Rh", "Rh", "Rh", "Ti", "Ti", "Ti", "Ti", "Ti", "Ti", "Rh", "Rh", "Rh", "Rh", "Rh", "Rh", "Rh", "Rh", "Rh", "Rh", "Rh", "Rh", "Rh", "Rh", "Rh", "Rh", "Rh", "Rh", "Ti", "Ti", "Ti", "Ti", "Ti", "Ti", "Rh", "Rh", "Rh", "Rh", "Rh", "Rh", "Rh", "Rh", "Rh", "Rh", "Rh", "Rh", "Rh", "Rh", "Rh", "Rh", "Rh", "Rh"], "cartesian_positions_angstrom": [[-1.621, 2.187, -15.98], [-4.317, 5.0, -15.933], [-6.983, 2.191, -15.891], [-12.358, 2.194, -15.85], [-12.341, 4.998, -15.825], [-4.308, 2.189, -15.783], [-1.615, 4.996, -15.757], [-14.997, 5.004, -15.808], [-9.644, 2.193, -15.771], [-15.03, 2.181, -15.776], [-9.674, 5.006, -15.768], [-6.992, 5.001, -15.73], [-2.961, 0.764, -14.015], [-2.954, 3.566, -13.971], [-13.675, 0.735, -13.952], [-11.008, 0.751, -13.935], [-5.607, 0.734, -13.919], [-11.007, 3.63, -13.908], [-13.679, 3.624, -13.918], [-0.333, 0.795, -13.909], [-5.596, 3.622, -13.888], [-0.336, 3.512, -13.867], [-8.329, 0.799, -13.777], [-8.329, 3.54, -13.736], [-4.073, 5.003, -12.444], [-1.817, 2.162, -12.407], [-12.387, 5.005, -12.408], [-14.766, 2.175, -12.366], [-15.313, 4.992, -12.376], [-9.888, 2.221, -12.333], [-6.974, 4.997, -12.364], [-6.667, 2.181, -12.336], [-9.704, 5.104, -12.212], [-4.037, 0.07, -10.076], [-1.941, 1.378, -10.064], [-12.111, 0.079, -10.05], [-9.985, 1.373, -10.011], [-14.14, 1.545, -10.012], [-7.936, 5.547, -10.004], [-6.096, 1.494, -9.996], [-15.961, 5.601, -10.008], [-3.995, 4.284, -8.071], [-2.001, 2.818, -8.06], [-12.049, 4.284, -8.062], [-10.031, 2.846, -8.024], [-5.99, 2.864, -7.99], [-0.008, 4.235, -8.0], [-14.05, 2.88, -7.99], [-8.005, 4.209, -7.982], [-14.047, 1.419, -6.02], [-10.033, 1.419, -6.02], [-6.02, 1.419, -6.02], [-2.007, 1.419, -6.02], [-12.04, 0.0, -6.02], [-8.027, 0.0, -6.02], [-4.013, 0.0, -6.02], [0.0, 0.0, -6.02], [-12.04, 4.257, -4.013], [-8.027, 4.257, -4.013], [-4.013, 4.257, -4.013], [0.0, 4.257, -4.013], [-10.033, 2.838, -4.013], [-6.02, 2.838, -4.013], [-2.007, 2.838, -4.013], [-14.047, 2.838, -4.013], [-10.033, 1.419, -2.007], [-6.02, 1.419, -2.007], [-2.007, 1.419, -2.007], [-14.047, 1.419, -2.007], [-8.027, 0.0, -2.007], [-4.013, 0.0, -2.007], [0.0, 0.0, -2.007], [-12.04, 0.0, -2.007], [-8.027, 4.257, 0.0], [-4.013, 4.257, 0.0], [0.0, 4.257, 0.0], [-12.04, 4.257, 0.0], [-6.02, 2.838, 0.0], [-2.007, 2.838, 0.0], [-14.047, 2.838, 0.0], [-10.033, 2.838, 0.0], [-6.02, 1.419, 2.007], [-2.007, 1.419, 2.007], [-14.047, 1.419, 2.007], [-10.033, 1.419, 2.007], [-4.013, 0.0, 2.007], [0.0, 0.0, 2.007], [-12.04, 0.0, 2.007], [-8.027, 0.0, 2.007], [-4.013, 4.257, 4.013], [0.0, 4.257, 4.013], [-12.04, 4.257, 4.013], [-8.027, 4.257, 4.013], [-2.007, 2.838, 4.013], [-14.047, 2.838, 4.013], [-10.033, 2.838, 4.013], [-6.02, 2.838, 4.013], [-2.007, 1.419, 6.02], [-14.047, 1.419, 6.02], [-10.033, 1.419, 6.02], [-6.02, 1.419, 6.02], [0.0, 0.0, 6.02], [-12.04, 0.0, 6.02], [-8.027, 0.0, 6.02], [-4.013, 0.0, 6.02], [-4.008, 4.196, 7.971], [-14.051, 2.896, 7.972], [-12.043, 4.255, 8.023], [-0.009, 4.268, 8.028], [-6.015, 2.84, 8.023], [-1.999, 2.821, 8.03], [-8.02, 4.27, 8.074], [-10.035, 2.828, 8.073], [-12.173, 0.011, 10.02], [-5.879, 1.417, 10.026], [-16.031, 0.048, 10.033], [-2.027, 1.363, 10.037], [-3.986, 5.492, 10.022], [-14.076, 1.603, 10.024], [-10.081, 1.366, 10.078], [-7.968, 0.054, 10.08], [-2.559, 4.85, 12.041], [-15.444, 2.266, 12.057], [-2.294, 2.382, 12.246], [-15.745, 4.721, 12.246], [-5.277, 2.165, 12.332], [-12.734, 4.945, 12.334], [-7.993, 4.873, 12.38], [-10.044, 2.222, 12.379], [-5.001, 5.093, 12.424], [-13.018, 1.998, 12.434], [-14.378, 0.49, 13.935], [-3.652, 0.921, 13.936], [-6.33, 3.632, 13.954], [-11.698, 3.47, 13.957], [-9.015, 0.711, 14.045], [-0.99, 3.548, 14.006], [-0.987, 0.713, 14.184], [-3.612, 3.653, 14.31], [-14.414, 3.45, 14.31], [-6.416, 0.772, 14.326], [-11.612, 0.652, 14.332], [-9.015, 3.546, 14.347], [-13.031, 2.047, 15.912], [-4.998, 5.05, 15.911], [-5.002, 2.205, 15.927], [-15.712, 2.06, 15.904], [-13.027, 4.895, 15.932], [-2.315, 5.038, 15.906], [-15.701, 4.946, 15.942], [-2.327, 2.152, 15.944], [-7.675, 2.168, 15.946], [-10.352, 4.928, 15.947], [-7.662, 4.982, 15.961], [-10.366, 2.116, 15.964], [-14.359, 3.527, 17.866], [-11.702, 0.68, 17.891], [-3.666, 3.575, 17.862], [-0.985, 0.711, 17.885], [-9.016, 3.552, 17.905], [-6.33, 0.738, 17.888], [-14.363, 0.692, 17.831], [-11.707, 3.524, 17.839], [-3.667, 0.729, 17.826], [-0.984, 3.549, 17.806], [-9.016, 0.711, 17.847], [-6.321, 3.574, 17.835], [-13.032, 4.949, 19.72], [-10.354, 2.127, 19.714], [-2.322, 4.97, 19.69], [-15.702, 2.127, 19.694], [-7.677, 4.972, 19.716], [-4.998, 2.15, 19.71], [-15.699, 4.958, 19.705], [-13.029, 2.116, 19.712], [-5.0, 4.981, 19.709], [-2.326, 2.141, 19.694], [-10.356, 4.956, 19.71], [-7.676, 2.142, 19.705], [-14.364, 3.534, 21.594], [-11.697, 0.712, 21.583], [-3.654, 3.552, 21.573], [-0.977, 0.718, 21.554], [-9.022, 3.542, 21.585], [-6.342, 0.726, 21.56], [-14.368, 0.71, 21.582], [-11.687, 3.538, 21.587], [-3.656, 0.717, 21.56], [-0.984, 3.544, 21.563], [-9.021, 0.715, 21.578], [-6.344, 3.554, 21.576], [-13.017, 4.968, 23.449], [-10.352, 2.118, 23.472], [-2.322, 4.98, 23.432], [-15.708, 2.139, 23.454], [-7.682, 4.966, 23.461], [-4.999, 2.121, 23.452], [-15.709, 4.952, 23.448], [-13.018, 2.126, 23.468], [-5.001, 4.979, 23.439], [-2.323, 2.116, 23.442], [-10.349, 4.981, 23.454], [-7.684, 2.132, 23.469]]}}, {"contact_face": "(110)", "contact_strains_percent": [5.0, 5.0], "area_angstrom2": 68.3, "formula": "Ge77Rh51Ti16", "electron_barrier_eV": 0.65, "hole_barrier_eV": 0.0, "interface_energy_J_per_m2": -0.12, "depth_of_the_deepest_atom_whose_bonding_differs_from_the_bulks_angstrom": 4.2, "k_mesh": [4, 4, 1], "largest_force_eV_per_angstrom": 0.104, "relaxation_settled": true, "thickest_mixed_layer_angstrom": 2.7, "contact_atoms": 67, "contact_atoms_over_3.6_angstrom_from_the_semiconductors": 30, "structure_from_the_learned_potential": {"lattice_angstrom": [[4.013, 5.676, 0.0], [-8.027, 5.676, 0.0], [-1.369, 2.548, 38.978]], "species": ["Rh", "Rh", "Rh", "Rh", "Rh", "Rh", "Ti", "Ti", "Ti", "Rh", "Rh", "Rh", "Ge", "Ge", "Ge", "Ge", "Rh", "Rh", "Ge", "Rh", "Rh", "Ti", "Ge", "Ge", "Rh", "Rh", "Ge", "Ge", "Ge", "Ge", "Ge", "Ge", "Ge", "Ge", "Ge", "Ge", "Ge", "Ge", "Ge", "Ge", "Ge", "Ge", "Ge", "Ge", "Ge", "Ge", "Ge", "Ge", "Ge", "Ge", "Ge", "Ge", "Ge", "Ge", "Ge", "Ge", "Ge", "Ge", "Ge", "Ge", "Ge", "Ge", "Ge", "Ge", "Ge", "Ge", "Ge", "Ge", "Ge", "Ge", "Ge", "Ge", "Ge", "Ge", "Ge", "Ge", "Ge", "Ge", "Ge", "Ge", "Ge", "Ge", "Ge", "Ge", "Ge", "Ge", "Ge", "Rh", "Ge", "Ge", "Rh", "Rh", "Ge", "Rh", "Ge", "Ge", "Rh", "Rh", "Ge", "Ge", "Ge", "Ge", "Rh", "Rh", "Ti", "Rh", "Ti", "Ti", "Rh", "Rh", "Rh", "Rh", "Rh", "Rh", "Ti", "Ti", "Ti", "Rh", "Rh", "Rh", "Rh", "Rh", "Rh", "Rh", "Rh", "Rh", "Ti", "Ti", "Ti", "Rh", "Rh", "Rh", "Rh", "Rh", "Rh", "Rh", "Rh", "Rh", "Ti", "Ti", "Ti", "Rh", "Rh", "Rh"], "cartesian_positions_angstrom": [[0.383, 2.449, -16.096], [-0.976, 6.234, -16.016], [-3.721, 5.316, -16.005], [-5.028, 9.019, -15.999], [-2.352, 10.023, -15.974], [1.682, 7.16, -15.976], [-0.406, 8.587, -14.922], [1.132, 4.794, -14.908], [-5.717, 6.675, -14.897], [3.684, 5.717, -14.56], [-1.736, 3.952, -14.6], [-2.96, 7.602, -14.526], [-0.058, 2.343, -13.791], [-0.798, 6.184, -13.561], [-4.706, 9.122, -13.556], [-3.715, 5.151, -13.53], [1.504, 7.135, -13.31], [-6.17, 4.468, -13.293], [-2.302, 8.056, -12.134], [-4.58, 6.926, -12.019], [1.338, 3.252, -11.914], [2.483, 5.542, -11.917], [-1.41, 3.3, -11.861], [-7.044, 6.281, -11.95], [-4.022, 3.302, -11.692], [-2.08, 5.617, -11.47], [0.175, 4.953, -10.418], [1.422, 7.341, -10.204], [-4.113, 5.207, -10.22], [-5.651, 7.845, -10.071], [-1.123, 7.381, -9.974], [-3.981, 10.231, -8.327], [-0.002, 4.202, -8.048], [-2.06, 2.828, -8.032], [-2.083, 8.578, -7.997], [-4.066, 4.279, -7.951], [2.128, 3.007, -7.828], [-2.007, 7.095, -6.02], [-6.02, 7.095, -6.02], [2.007, 7.095, -6.02], [-4.013, 5.676, -6.02], [-8.027, 5.676, -6.02], [0.0, 5.676, -6.02], [-4.013, 4.257, -4.013], [-4.013, 9.932, -4.013], [0.0, 4.257, -4.013], [-2.007, 8.514, -4.013], [-6.02, 8.514, -4.013], [-2.007, 2.838, -4.013], [-2.007, 7.095, -2.007], [-6.02, 7.095, -2.007], [2.007, 7.095, -2.007], [-4.013, 5.676, -2.007], [-8.027, 5.676, -2.007], [0.0, 5.676, -2.007], [-4.013, 4.257, 0.0], [-4.013, 9.932, 0.0], [0.0, 4.257, 0.0], [-2.007, 8.514, 0.0], [-6.02, 8.514, 0.0], [-2.007, 2.838, 0.0], [-2.007, 7.095, 2.007], [-6.02, 7.095, 2.007], [2.007, 7.095, 2.007], [-4.013, 5.676, 2.007], [-8.027, 5.676, 2.007], [0.0, 5.676, 2.007], [-4.013, 4.257, 4.013], [-4.013, 9.932, 4.013], [0.0, 4.257, 4.013], [-2.007, 8.514, 4.013], [-6.02, 8.514, 4.013], [-2.007, 2.838, 4.013], [-2.007, 7.095, 6.02], [-6.02, 7.095, 6.02], [2.007, 7.095, 6.02], [-4.013, 5.676, 6.02], [-8.027, 5.676, 6.02], [0.0, 5.676, 6.02], [0.128, 4.409, 8.251], [-4.057, 9.764, 7.905], [-4.036, 4.292, 8.03], [-1.992, 8.45, 8.097], [1.969, 2.592, 8.297], [-1.963, 3.005, 7.849], [1.725, 6.716, 9.252], [3.731, 5.486, 9.877], [-3.954, 8.12, 10.005], [-3.788, 5.649, 10.087], [-0.138, 3.18, 10.944], [2.217, 4.007, 11.274], [1.531, 1.385, 10.595], [-1.674, 7.295, 10.418], [0.013, 5.616, 10.591], [-1.878, 10.512, 11.156], [1.29, 8.145, 11.188], [-3.788, 4.244, 12.27], [-2.353, 8.618, 12.362], [-4.702, 7.907, 12.522], [0.251, 1.024, 12.684], [-1.482, 5.027, 12.575], [1.711, 5.926, 12.611], [-1.603, 2.608, 13.472], [3.714, 4.524, 13.744], [-0.453, 7.536, 13.79], [-3.116, 6.419, 13.834], [-5.647, 5.323, 13.951], [1.018, 3.562, 13.92], [-3.681, 3.996, 15.001], [0.366, 1.257, 15.069], [-5.102, 7.847, 15.025], [-0.989, 4.978, 14.982], [1.578, 5.929, 15.012], [-2.357, 8.757, 15.049], [3.622, 4.525, 16.36], [-1.687, 2.63, 16.34], [-3.021, 6.396, 16.404], [-5.701, 5.453, 16.409], [0.963, 3.586, 16.4], [-0.361, 7.341, 16.348], [-2.369, 8.762, 17.689], [0.305, 1.205, 17.703], [-1.056, 4.986, 17.651], [-5.033, 7.835, 17.68], [1.665, 5.962, 17.672], [-3.691, 4.021, 17.678], [0.987, 3.571, 18.993], [-0.355, 7.355, 18.972], [-5.708, 5.464, 19.002], [3.659, 4.517, 19.004], [-1.691, 2.626, 18.998], [-3.042, 6.405, 19.009], [-5.03, 7.834, 20.32], [1.662, 5.932, 20.312], [-3.682, 4.057, 20.331], [0.293, 1.19, 20.34], [-1.027, 5.001, 20.27], [-2.37, 8.768, 20.318], [-1.713, 2.615, 21.62], [-3.048, 6.403, 21.638], [3.677, 4.519, 21.624], [0.965, 3.558, 21.603], [-0.353, 7.364, 21.608], [-5.703, 5.469, 21.619]]}, "structure_relaxed_in_r2scan": {"lattice_angstrom": [[4.013, 5.676, 0.0], [-8.027, 5.676, 0.0], [-1.024, 2.526, 39.026]], "species": ["Rh", "Rh", "Rh", "Rh", "Rh", "Rh", "Ti", "Ti", "Ti", "Rh", "Rh", "Rh", "Ge", "Ge", "Ge", "Ge", "Rh", "Rh", "Ge", "Rh", "Rh", "Ti", "Ge", "Ge", "Rh", "Rh", "Ge", "Ge", "Ge", "Ge", "Ge", "Ge", "Ge", "Ge", "Ge", "Ge", "Ge", "Ge", "Ge", "Ge", "Ge", "Ge", "Ge", "Ge", "Ge", "Ge", "Ge", "Ge", "Ge", "Ge", "Ge", "Ge", "Ge", "Ge", "Ge", "Ge", "Ge", "Ge", "Ge", "Ge", "Ge", "Ge", "Ge", "Ge", "Ge", "Ge", "Ge", "Ge", "Ge", "Ge", "Ge", "Ge", "Ge", "Ge", "Ge", "Ge", "Ge", "Ge", "Ge", "Ge", "Ge", "Ge", "Ge", "Ge", "Ge", "Ge", "Ge", "Rh", "Ge", "Ge", "Rh", "Rh", "Ge", "Rh", "Ge", "Ge", "Rh", "Rh", "Ge", "Ge", "Ge", "Ge", "Rh", "Rh", "Ti", "Rh", "Ti", "Ti", "Rh", "Rh", "Rh", "Rh", "Rh", "Rh", "Ti", "Ti", "Ti", "Rh", "Rh", "Rh", "Rh", "Rh", "Rh", "Rh", "Rh", "Rh", "Ti", "Ti", "Ti", "Rh", "Rh", "Rh", "Rh", "Rh", "Rh", "Rh", "Rh", "Rh", "Ti", "Ti", "Ti", "Rh", "Rh", "Rh"], "cartesian_positions_angstrom": [[0.304, 2.424, -16.102], [-1.056, 6.202, -16.04], [-3.771, 5.296, -15.997], [-5.075, 9.001, -15.988], [-2.391, 9.988, -15.965], [1.6, 7.145, -15.982], [-0.451, 8.569, -14.913], [1.081, 4.775, -14.891], [-5.764, 6.666, -14.866], [3.667, 5.701, -14.555], [-1.79, 3.929, -14.576], [-3.039, 7.584, -14.514], [-0.113, 2.317, -13.798], [-0.854, 6.158, -13.611], [-4.754, 9.135, -13.545], [-3.763, 5.156, -13.528], [1.462, 7.101, -13.332], [-6.226, 4.414, -13.3], [-2.252, 8.002, -12.17], [-4.596, 6.951, -11.938], [1.218, 3.287, -11.899], [2.485, 5.561, -11.961], [-1.405, 3.28, -11.857], [-7.038, 6.29, -11.985], [-3.96, 3.299, -11.709], [-2.081, 5.616, -11.46], [0.108, 4.958, -10.374], [1.421, 7.309, -10.166], [-4.103, 5.199, -10.234], [-5.586, 8.074, -10.093], [-1.103, 7.418, -9.989], [-3.969, 10.26, -8.335], [-0.01, 4.204, -8.029], [-2.058, 2.818, -8.026], [-2.082, 8.581, -7.981], [-4.066, 4.268, -7.945], [2.132, 3.041, -7.803], [-2.007, 7.095, -6.02], [-6.02, 7.095, -6.02], [2.007, 7.095, -6.02], [-4.013, 5.676, -6.02], [-8.027, 5.676, -6.02], [0.0, 5.676, -6.02], [-4.013, 4.257, -4.013], [-4.013, 9.932, -4.013], [0.0, 4.257, -4.013], [-2.007, 8.514, -4.013], [-6.02, 8.514, -4.013], [-2.007, 2.838, -4.013], [-2.007, 7.095, -2.007], [-6.02, 7.095, -2.007], [2.007, 7.095, -2.007], [-4.013, 5.676, -2.007], [-8.027, 5.676, -2.007], [0.0, 5.676, -2.007], [-4.013, 4.257, 0.0], [-4.013, 9.932, 0.0], [0.0, 4.257, 0.0], [-2.007, 8.514, 0.0], [-6.02, 8.514, 0.0], [-2.007, 2.838, 0.0], [-2.007, 7.095, 2.007], [-6.02, 7.095, 2.007], [2.007, 7.095, 2.007], [-4.013, 5.676, 2.007], [-8.027, 5.676, 2.007], [0.0, 5.676, 2.007], [-4.013, 4.257, 4.013], [-4.013, 9.932, 4.013], [0.0, 4.257, 4.013], [-2.007, 8.514, 4.013], [-6.02, 8.514, 4.013], [-2.007, 2.838, 4.013], [-2.007, 7.095, 6.02], [-6.02, 7.095, 6.02], [2.007, 7.095, 6.02], [-4.013, 5.676, 6.02], [-8.027, 5.676, 6.02], [0.0, 5.676, 6.02], [0.112, 4.376, 8.2], [-4.13, 9.731, 7.818], [-4.031, 4.348, 8.073], [-1.974, 8.515, 8.033], [1.932, 2.58, 8.266], [-1.967, 2.999, 7.893], [1.788, 6.856, 9.484], [3.859, 5.516, 9.797], [-3.724, 8.482, 10.03], [-4.053, 5.794, 10.098], [0.042, 3.123, 11.172], [2.304, 3.977, 11.456], [1.714, 1.325, 10.498], [-1.786, 6.949, 10.066], [0.045, 5.466, 10.445], [-2.16, 10.355, 11.346], [0.716, 7.892, 11.465], [-3.754, 4.422, 12.201], [-1.796, 8.225, 12.232], [-4.266, 7.963, 12.563], [0.544, 1.042, 12.728], [-1.363, 4.99, 12.537], [1.986, 5.928, 12.723], [-1.392, 2.6, 13.411], [4.073, 4.498, 13.725], [-0.146, 7.347, 14.014], [-2.85, 6.367, 13.876], [-5.332, 5.322, 14.036], [1.345, 3.51, 13.945], [-3.365, 3.957, 15.007], [0.655, 1.238, 15.1], [-4.79, 7.851, 15.061], [-0.689, 4.914, 14.967], [1.921, 5.859, 15.092], [-2.041, 8.692, 15.047], [3.94, 4.481, 16.434], [-1.387, 2.595, 16.433], [-2.715, 6.344, 16.476], [-5.411, 5.445, 16.441], [1.246, 3.55, 16.434], [-0.045, 7.272, 16.446], [-2.076, 8.73, 17.706], [0.61, 1.179, 17.755], [-0.767, 4.932, 17.694], [-4.752, 7.801, 17.741], [1.975, 5.905, 17.744], [-3.42, 3.997, 17.709], [1.277, 3.526, 19.045], [-0.066, 7.332, 19.048], [-5.418, 5.41, 19.052], [3.953, 4.477, 19.05], [-1.416, 2.583, 19.043], [-2.748, 6.37, 19.047], [-4.762, 7.806, 20.361], [1.94, 5.886, 20.366], [-3.397, 4.006, 20.376], [0.569, 1.161, 20.39], [-0.726, 4.962, 20.301], [-2.077, 8.728, 20.339], [-1.413, 2.563, 21.643], [-2.769, 6.364, 21.659], [3.963, 4.478, 21.662], [1.248, 3.524, 21.684], [-0.074, 7.31, 21.674], [-5.417, 5.432, 21.669]]}}, {"contact_face": "(110)", "contact_strains_percent": [5.0, 5.0], "area_angstrom2": 45.6, "formula": "Ge50Rh32Ti10", "electron_barrier_eV": 0.62, "hole_barrier_eV": 0.03, "interface_energy_J_per_m2": 0.02, "rough_electron_barriers_at_the_semiconductors_upper_and_lower_faces_from_the_field_in_its_middle_eV": [0.72, 0.52], "depth_of_the_deepest_atom_whose_bonding_differs_from_the_bulks_angstrom": 6.0, "k_mesh": [4, 4, 1], "largest_force_eV_per_angstrom": 0.081, "relaxation_settled": true, "thickest_mixed_layer_angstrom": 1.9, "contact_atoms": 42, "contact_atoms_over_3.6_angstrom_from_the_semiconductors": 20, "structure_from_the_learned_potential": {"lattice_angstrom": [[4.013, 5.676, 0.0], [-4.013, 5.676, 0.0], [-2.548, -1.035, 37.714]], "species": ["Rh", "Rh", "Rh", "Rh", "Ti", "Ti", "Rh", "Rh", "Ge", "Ge", "Rh", "Rh", "Rh", "Ge", "Ge", "Ge", "Ge", "Ge", "Ge", "Ge", "Ge", "Ge", "Ge", "Ge", "Ge", "Ge", "Ge", "Ge", "Ge", "Ge", "Ge", "Ge", "Ge", "Ge", "Ge", "Ge", "Ge", "Ge", "Ge", "Ge", "Ge", "Ge", "Ge", "Ge", "Ge", "Ge", "Ge", "Ge", "Ge", "Ge", "Ge", "Ge", "Ge", "Ge", "Ge", "Ge", "Ge", "Rh", "Rh", "Ge", "Ge", "Rh", "Ge", "Ge", "Rh", "Rh", "Ti", "Ti", "Rh", "Rh", "Rh", "Rh", "Ti", "Ti", "Rh", "Rh", "Rh", "Rh", "Rh", "Rh", "Ti", "Ti", "Rh", "Rh", "Rh", "Rh", "Rh", "Rh", "Ti", "Ti", "Rh", "Rh"], "cartesian_positions_angstrom": [[0.012, 4.346, -14.412], [-0.005, 10.019, -14.415], [0.026, 7.118, -14.363], [-0.018, 1.441, -14.363], [-2.004, 5.784, -13.312], [2.011, 5.795, -13.264], [-2.004, 8.51, -13.106], [2.01, 8.512, -13.03], [0.046, 3.887, -12.007], [-0.043, 9.558, -12.009], [-0.034, 7.09, -11.622], [0.039, 1.418, -11.621], [-2.011, 4.968, -10.972], [2.009, 7.925, -10.524], [-2.003, 7.349, -10.273], [0.688, 5.375, -10.078], [3.328, 5.377, -10.082], [2.008, 8.544, -8.101], [-2.002, 8.455, -8.03], [0.032, 4.246, -7.999], [-0.027, 9.925, -8.001], [-2.007, 7.095, -6.02], [2.007, 7.095, -6.02], [-4.013, 5.676, -6.02], [0.0, 5.676, -6.02], [0.0, 9.932, -4.013], [0.0, 4.257, -4.013], [-2.007, 8.514, -4.013], [-2.007, 2.838, -4.013], [-2.007, 7.095, -2.007], [2.007, 7.095, -2.007], [-4.013, 5.676, -2.007], [0.0, 5.676, -2.007], [0.0, 9.932, 0.0], [0.0, 4.257, 0.0], [-2.007, 8.514, 0.0], [-2.007, 2.838, 0.0], [-2.007, 7.095, 2.007], [2.007, 7.095, 2.007], [-4.013, 5.676, 2.007], [0.0, 5.676, 2.007], [0.0, 9.932, 4.013], [0.0, 4.257, 4.013], [-2.007, 8.514, 4.013], [-2.007, 2.838, 4.013], [-2.007, 7.095, 6.02], [2.007, 7.095, 6.02], [-4.013, 5.676, 6.02], [0.0, 5.676, 6.02], [-0.223, 4.247, 8.067], [-0.623, 9.428, 7.475], [-2.337, 2.956, 7.912], [-4.709, 5.047, 9.559], [-0.43, 5.829, 9.946], [1.114, 2.602, 9.667], [1.377, 7.582, 10.182], [-2.558, 5.139, 11.039], [1.58, 4.781, 11.221], [-0.513, 1.178, 11.185], [-0.892, 8.711, 11.899], [-0.132, 3.383, 12.082], [-2.541, 3.153, 12.467], [-2.582, 6.7, 13.036], [1.52, 6.389, 13.029], [-0.509, 7.531, 14.011], [-0.559, 1.934, 14.097], [-4.473, 4.656, 14.238], [-0.601, 4.739, 14.33], [-2.58, 3.315, 15.328], [-2.561, 6.087, 15.395], [-2.516, 8.97, 15.343], [1.475, 6.051, 15.406], [-0.531, 7.561, 16.73], [-0.539, 1.881, 16.751], [-4.549, 4.696, 16.716], [-0.54, 4.688, 16.743], [-2.548, 3.251, 18.003], [1.476, 3.261, 17.998], [1.47, 6.121, 18.052], [-2.544, 6.118, 18.05], [-0.536, 4.717, 19.36], [-4.547, 4.717, 19.346], [-0.537, 7.541, 19.351], [-0.535, 1.868, 19.355], [1.464, 6.156, 20.683], [-2.537, 6.154, 20.682], [1.468, 3.3, 20.635], [-2.543, 3.298, 20.643], [-0.536, 1.876, 21.98], [-0.536, 7.541, 21.978], [-0.537, 4.7, 21.976], [-4.55, 4.707, 21.926]]}, "structure_relaxed_in_r2scan": {"lattice_angstrom": [[4.013, 5.676, 0.0], [-4.013, 5.676, 0.0], [-2.545, -0.984, 37.713]], "species": ["Rh", "Rh", "Rh", "Rh", "Ti", "Ti", "Rh", "Rh", "Ge", "Ge", "Rh", "Rh", "Rh", "Ge", "Ge", "Ge", "Ge", "Ge", "Ge", "Ge", "Ge", "Ge", "Ge", "Ge", "Ge", "Ge", "Ge", "Ge", "Ge", "Ge", "Ge", "Ge", "Ge", "Ge", "Ge", "Ge", "Ge", "Ge", "Ge", "Ge", "Ge", "Ge", "Ge", "Ge", "Ge", "Ge", "Ge", "Ge", "Ge", "Ge", "Ge", "Ge", "Ge", "Ge", "Ge", "Ge", "Ge", "Rh", "Rh", "Ge", "Ge", "Rh", "Ge", "Ge", "Rh", "Rh", "Ti", "Ti", "Rh", "Rh", "Rh", "Rh", "Ti", "Ti", "Rh", "Rh", "Rh", "Rh", "Rh", "Rh", "Ti", "Ti", "Rh", "Rh", "Rh", "Rh", "Rh", "Rh", "Ti", "Ti", "Rh", "Rh"], "cartesian_positions_angstrom": [[0.002, 4.332, -14.401], [0.0, 10.005, -14.402], [0.007, 7.106, -14.355], [-0.005, 1.43, -14.356], [-2.006, 5.783, -13.301], [2.007, 5.794, -13.28], [-2.007, 8.494, -13.105], [2.008, 8.465, -13.028], [0.04, 3.896, -12.013], [-0.04, 9.568, -12.015], [-0.041, 7.098, -11.614], [0.041, 1.425, -11.615], [-2.009, 4.964, -10.964], [2.006, 7.914, -10.505], [-2.006, 7.328, -10.251], [0.696, 5.402, -10.058], [3.32, 5.402, -10.061], [2.007, 8.561, -8.1], [-2.006, 8.467, -8.016], [0.035, 4.259, -7.993], [-0.034, 9.935, -7.994], [-2.007, 7.095, -6.02], [2.007, 7.095, -6.02], [-4.013, 5.676, -6.02], [0.0, 5.676, -6.02], [0.0, 9.932, -4.013], [0.0, 4.257, -4.013], [-2.007, 8.514, -4.013], [-2.007, 2.838, -4.013], [-2.007, 7.095, -2.007], [2.007, 7.095, -2.007], [-4.013, 5.676, -2.007], [0.0, 5.676, -2.007], [0.0, 9.932, 0.0], [0.0, 4.257, 0.0], [-2.007, 8.514, 0.0], [-2.007, 2.838, 0.0], [-2.007, 7.095, 2.007], [2.007, 7.095, 2.007], [-4.013, 5.676, 2.007], [0.0, 5.676, 2.007], [0.0, 9.932, 4.013], [0.0, 4.257, 4.013], [-2.007, 8.514, 4.013], [-2.007, 2.838, 4.013], [-2.007, 7.095, 6.02], [2.007, 7.095, 6.02], [-4.013, 5.676, 6.02], [0.0, 5.676, 6.02], [-0.271, 4.286, 8.074], [-0.583, 9.419, 7.497], [-2.325, 2.894, 7.93], [-4.647, 5.068, 9.589], [-0.506, 5.858, 9.924], [1.067, 2.589, 9.669], [1.342, 7.526, 10.203], [-2.586, 5.142, 11.068], [1.558, 4.774, 11.169], [-0.558, 1.185, 11.225], [-0.926, 8.796, 11.997], [-0.159, 3.404, 12.08], [-2.566, 3.14, 12.468], [-2.595, 6.716, 13.032], [1.503, 6.374, 13.034], [-0.514, 7.506, 14.033], [-0.572, 1.924, 14.117], [-4.475, 4.673, 14.267], [-0.604, 4.717, 14.334], [-2.581, 3.306, 15.342], [-2.571, 6.093, 15.385], [-2.52, 8.968, 15.345], [1.47, 6.041, 15.417], [-0.538, 7.56, 16.733], [-0.54, 1.878, 16.76], [-4.552, 4.72, 16.719], [-0.547, 4.706, 16.748], [-2.549, 3.272, 18.018], [1.47, 3.288, 18.009], [1.466, 6.14, 18.066], [-2.543, 6.121, 18.061], [-0.544, 4.72, 19.365], [-4.548, 4.715, 19.357], [-0.541, 7.54, 19.355], [-0.538, 1.863, 19.352], [1.459, 6.139, 20.684], [-2.54, 6.151, 20.681], [1.459, 3.305, 20.629], [-2.537, 3.303, 20.641], [-0.536, 1.898, 21.985], [-0.539, 7.571, 21.971], [-0.538, 4.698, 21.978], [-4.551, 4.715, 21.941]]}}], "notes_on_the_results": {"notes": ["at hole barriers under 0.02 eV the Fermi level is inside r²SCAN's own valence band, whose holes may hold the barrier up", "in 2 of its 4 cells the two crystals have mixed, so the interface isn't abrupt: the barrier there is that of the mixed layer found, and not of the contact's own crystal and face, and the interface energy includes the heat of that reaction, as far as this thin cell and short search let it go", "the search could add or remove atoms at the chemical potentials given, as if from a reservoir, and the interface energy includes what that gained; had the two crystals been their only source, with pure elements left over, the same cells would give 0.19 J/m², or less if those elements reacted in turn"]}, "run_times": ["structure search with the learned potential PET-MAD, 4 runs (92 to 203 atoms): 458 to 1,412 s each on 16 vCPUs (AMD EPYC).", "r²SCAN relaxation in our DFT code, 2 runs (201 to 203 atoms): 456 to 503 s each on 60 vCPUs (AMD EPYC).", "r²SCAN single point in our DFT code (201 atoms): 871 s on 60 vCPUs (AMD EPYC).", "r²SCAN single point in our DFT code, 2 runs (144 to 203 atoms): 138 to 202 s each on 60 vCPUs (AMD EPYC).", "r²SCAN relaxation in our DFT code, 2 runs (92 to 144 atoms): 70 to 671 s each on 16 vCPUs (AMD EPYC).", "r²SCAN single point in our DFT code (92 atoms): 117 s on 16 vCPUs (AMD EPYC)."]}